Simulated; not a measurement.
{"formula": "AlSb", "space_group": "P6_3mc", "property": "point defect", "of": {"defect": "Al on Sb's site"}, "method": {"name": "HSE06 supercell at one k-point, with the atoms held where r²SCAN+rVV10 left them after a search in PBEsol, and corrected for its size", "program": "VASP 6.6.1, with our DFT code for the band gap and the permittivities, and pydefect 0.10.1 for the correction"}, "notes": ["Charges from +2 to −2 were calculated, in a supercell of 48 atoms whose images lie 11.2 Å apart. There, at one mean-value k-point, away from Γ, VASP relaxed 18 defect structures with PBEsol, and then, with r²SCAN+rVV10, the best at each charge that the defect held. A relaxation stops, often at its first step in the second functional, once it is predicted to gain under 4 meV more in the first or 8 meV in the second, and that gain is counted. One that runs out of steps may have up to 50 meV left. The size correction (after Kumagai and Oba) uses a static permittivity of 11.1 to 11.7 by axis.", "Each charge's spin was chosen at a k-point that splits degenerate levels, and in PBEsol unless another came close there, so a higher one may be the true one. Only the nearest neighbours are listed, so longer bonds may be left out.", "The remaining notes are on the crystal's structure and ground state.", "The gap in r²SCAN+rVV10 is typically 20 to 30% too narrow, by our tests.", "With spin–orbit coupling a gap in r²SCAN+rVV10 is usually too narrow, so it needn't be nearer the real one than the gap without."], "caution": "Some of these results are doubtful; see the notes after them.", "values": {"host_band_gap_eV": 1.64, "stable_charges": [0, -1, -2], "transition_levels": [{"charges": "0/-1", "above_valence_band_eV": null, "below_conduction_band_eV": null}, {"charges": "-1/-2", "above_valence_band_eV": 0.83, "below_conduction_band_eV": 0.81}]}, "structure": {"cell": {"a": 4.339, "c": 7.156}, "sites": [["Al", "2b", "1/3", "2/3", 0], ["Sb", "2b", "1/3", "2/3", 0.3736]], "relaxed_in": "r²SCAN+rVV10", "starting_structure": "a calculated one from the Materials Project"}, "ground_state": {"method": "r²SCAN+rVV10", "program": "our DFT code", "energy_above_hull_meV_per_atom": 7, "magnetic_order": "none"}, "notes_on_the_results": {"notes": ["VASP then ran HSE06 on five of the defect's structures and on the perfect cell, with the atoms held. Those are the states that were stable in r²SCAN or might become so, and the hybrid hasn't tested any other charge. The valence-band top is the perfect cell's highest level, moved by r²SCAN's step from its k-point to the true top, and the gap of 1.6 eV is HSE06's by our DFT code. These values leave out spin–orbit coupling, which narrows the ground state's gap by 0.22 eV.", "A carrier that is widely spread in r²SCAN isn't shown to be localised in the hybrid. In so small a cell its exchange with itself and the size correction then make its level too deep, so that isn't settled. In our tests such acceptors came out 0.15 to 0.35 eV deeper than measured.", "As the Fermi level rises through the gap, the defect's charge goes from 0 to −1, then −2. (0/−1) isn't settled, and came out 0.37 eV above the valence-band top and 1.27 eV below the conduction-band bottom. (−1/−2) lies 0.83 eV above the valence-band top and 0.81 eV below the conduction-band bottom. No positive state was found to be stable in the gap (though the crossing (+1/0) lies only 0.02 eV inside the valence band).", "Counting from the valence-band top, the study from r²SCAN+rVV10's energies, in the same gap, has (0/−1) not settled; (−1/−2) at 0.84 eV.", "At a charge of −2, it has 4 Al at 2.51 Å, where Sb had 4 Al at 2.67 Å. At a charge of −1, with one unpaired electron and 35% of the atoms' spin on two Al, it has 4 Al at 2.52 to 2.61 Å, where Sb had 4 Al at 2.67 Å. At a charge of 0, with two unpaired electrons and 32% of the atoms' spin on three Al, it has 4 Al at 2.54 to 2.62 Å, where Sb had 4 Al at 2.67 Å.", "The remaining notes are on the crystal's structure and ground state.", "The crystal lies 7 meV per atom above another structure of this formula, a measured one (COD 9008832) in space group F-43m."], "on_the_method": {"known_error": "This sort of defect wasn't checked systematically, but donors' levels deeper than 0.1 eV were 0.3 eV from measured ones on average, and anion vacancies' 0.5 eV."}}, "run_times": {"this_property": ["Our DFT code, r²SCAN single point, 2 runs (4 atoms): 5 s (108 k-points) and 6 s (486 k-points) on 4 vCPUs (AMD EPYC).", "Our DFT code, r²SCAN single point with band energies, 3 runs (4 atoms): from 5 s (108 k-points, bands at 23 k-points) to 9 s (196 k-points, bands at 4 k-points) on 4 vCPUs, summing to 22 s.", "Our DFT code, HSE06 single point with band energies (4 atoms, 144 k-points, bands at 1 k-point): 10 s on 16 vCPUs (AMD EPYC).", "Our DFT code, r²SCAN DFPT Γ-point phonons, permittivity and Born charges with their ground state (4 atoms, 245 k-points, 600-point k-mesh for the density and further k-points of its own for the field's response): 1.9 min on 4 vCPUs (Intel Xeon).", "pydefect, finite-size charge corrections, 23 runs: 2 to 3 s each on 4 vCPUs, summing to 61 s.", "Its runs, timed or not, include those on the perfect crystal, and the semilocal search for the defect's structures."]}}